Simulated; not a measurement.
{"formula": "Ba2RuOsO6", "space_group": "R-3m", "property": "Mössbauer parameters", "of": {"nucleus": "99Ru"}, "method": {"name": "r²SCAN", "program": "dft", "known_error": "In our tests its isomer shifts missed 11 measured ones by 0.06 mm/s on average, of a range of 1.9."}, "notes": ["The parameters are for atoms at rest. Velocities are for the γ ray of 89.4 keV. The coupling is eQVzz, for the excited level's tabulated quadrupole moment Q of +231 mb (Stone, IAEA, INDC(NDS)-0833, 2021).", "The hyperfine field rests on the calculated magnetic order, leaves out its orbital and dipolar parts, which can be as large, and isn't given as a value. In our tests on two oxides, with parallel spins, it was 0.9 and 2.9 times the measured one.", "The isomer shift is against Ru metal, from the density at the nucleus by a straight line that is fitted to the measured shifts of 11 sites. Four of those are complex ions, which we calculated in salts of our own choice. We haven't compared this nucleus's calculated couplings with measured ones.", "Spin–orbit coupling is left out, which can move the gradients at and beside Os. In our tests it moved some heavy elements' by next to nothing, and Bi's in Bi₂Se₃ by over half.", "The gradients are those of the magnetic state, whose order, uneven filling of the orbitals or slight distortion can give a site a gradient or an asymmetry that the structure's symmetry forbids.", "A range runs over a site's atoms, which the magnetic state makes differ.", "The remaining notes are on the crystal's structure and ground state.", "Without a U, r²SCAN can turn an insulating oxide or halide with moments into a metal.", "The magnetic orders were compared without spin–orbit coupling, which is strong on Os, and can change which is lowest.", "r²SCAN can give a metal moments that are too large, or that the real one lacks, and can choose the wrong order."], "caution": "The crystal's structure or ground state is in some doubt; see the notes after the results.", "values": {"sites": {"Ru": {"isomer_shift_mm_per_s": -0.59, "quadrupole_coupling_mm_per_s": {"from": 0.39, "to": 0.52}, "Vzz_1e21_V_per_m2": {"from": 5.01, "to": 6.71}, "asymmetry": 0, "Vzz_axis": "along c", "contact_hyperfine_field_T": null}}}, "structure": {"cell": {"a": 5.769, "c": 28.476}, "sites": [["Ba", "6c", 0, 0, 0.1255], ["Ba", "6c", 0, 0, 0.2879], ["Ru", "6c", 0, 0, 0.4114], ["Os", "3a", 0, 0, 0], ["Os", "3b", 0, 0, 0.5], ["O", "18h", 0.1568, 0.8432, 0.4575], ["O", "18h", 0.16, 0.84, 0.0393]], "relaxed_in": "r²SCAN", "starting_structure": "a calculated one from the Alexandria database"}, "ground_state": {"method": "r²SCAN", "program": "dft", "energy_above_hull_meV_per_atom": 7, "magnetic_order": "antiferromagnetic"}, "notes_on_the_results": {"notes": ["At Ru the calculation gives a contact hyperfine field of size 0.1 to 4.1 T.", "By Löwdin's projections, Ru's d orbitals hold 6.56 electrons, and dxy + dx²−y² − (dxz + dyz)/2 − dz² is +0.19, with z along the axis of Vzz. These counts move charge from anions to cations, so they compare only between sites with like neighbours, and to about 0.03 electron. A positive imbalance makes Vzz more positive, but uneven p orbitals, which aren't counted, often outweigh it.", "The remaining notes are on the crystal's structure and ground state.", "The Os ions lie on a symmetry axis and, by a rough count from the net moment, may have their d level partly filled. Uniform strains that split it led to no clearly lower state, but no run started from a Jahn–Teller distortion that alternates from ion to ion. So r²SCAN could have missed a gap that needs such a distortion, or an order of the orbitals or charges.", "Spin–orbit coupling takes the ground state's density of states at the Fermi level from 0.25 to 0.31 per eV per atom."]}, "run_times": {"this_property": ["r²SCAN single point with electric field gradients, 2 runs (40 atoms, spin-polarised): 2.4 min (196 k-points) and 2.6 min (98 k-points) on 16 vCPUs.", "r²SCAN single point (40 atoms, 196 k-points, spin-polarised): 3.9 min on 16 vCPUs (Intel Xeon).", "Together these used 2.4 vCPU-hours."]}}